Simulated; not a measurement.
{"formula": "Y3Fe5O12", "space_group": "Ia-3d", "property": "relaxed structure and ground state", "method": {"name": "rev-vdW-DF2", "program": "VASP 6.6.1", "in_general": "The crystal is relaxed with density functional theory in VASP, a plane-wave PAW code, using rev-vdW-DF2, a nonlocal van der Waals functional, with spin. DFT starts from a learned potential's guess (PET-MAD or PET-OMat) where that lies near the starting structure, and from the starting structure too where the guess goes far. A few collinear magnetic orders are tried wherever a moment survives, and the relaxation keeps the starting symmetry unless such an order lowers it. All this is at 0 K, for perfectly ordered crystals, without zero-point energy, spin–orbit coupling or a Hubbard U. VASP gives the energies, forces and stresses, and our own optimiser moves the atoms and the cell, with the stress corrected for the finite cutoff.", "caveats": ["This functional's exchange is a GGA's, which makes a magnetic insulator's gap far too narrow, or closes it. In our test rev-vdW-DF2 gave NiCl₂ 1.0 eV, where HSE06 gave 4.2."]}, "notes": ["This functional's exchange is a GGA's, which makes a magnetic insulator's gap far too narrow, or closes it. In our test rev-vdW-DF2 gave NiCl₂ 1.0 eV, where HSE06 gave 4.2."], "caution": "Some of these results are doubtful; see the notes after them.", "values": {"volume_Å3_per_atom": 11.72, "density_g_per_cm3": 5.23, "formation_energy_eV_per_atom": -2.339, "band_gap_eV": 0.57, "least_direct_gap_eV": 0.67, "magnetic_order": "ferrimagnetic", "net_spin_moment_μB_per_formula_unit": 5.0, "largest_atomic_spin_moment_μB": 3.49}, "structure": {"cell": {"a": 12.331}, "sites": [["Y", "24c", 0.125, 0, 0.25], ["Fe", "16a", 0, 0, 0], ["Fe", "24d", 0.375, 0, 0.25], ["O", "96h", 0.0275, 0.0571, 0.6502]], "relaxed_in": "rev-vdW-DF2", "starting_structure": "a measured one from the Crystallography Open Database", "before_relaxation": {"space_group": "Ia-3d", "cell": {"a": 12.375}, "sites": [["Y", "24c", 0.125, 0, 0.25], ["Fe", "16a", 0, 0, 0], ["Fe", "24d", 0.375, 0, 0.25], ["O", "96h", 0.0269, 0.057, 0.6501]]}}, "measured": ["Measured at an unlisted temperature: a = 12.375 Å (Nakatsuka et al., Acta Crystallographica B, 1995; COD 2101364). The relaxed volume is 1.1% smaller. In the measured cell, the relaxed fractional coordinates put every atom within 0.01 Å of its measured place."], "notes_on_the_results": {"notes": ["Relaxed Y₃Fe₅O₁₂: space group Ia-3d, 80 atoms in the primitive cell, 11.72 Å³ per atom, 5.23 g/cm³", "Neighbours: Y has 8 O (4 at 2.35 and 4 at 2.42 Å). Fe1 has 6 O at 2.01 Å [FeO₆ octahedron, angles 84 to 96°]. Fe2 has 4 O at 1.86 Å [FeO₄ tetrahedron, angles 99 to 115°]. O has 2 Fe at 1.86 and 2.01 Å (126° apart) and 2 Y at 2.35 and 2.42 Å. The shortest Y–Fe distance is 3.08 Å, Fe–Fe 3.45 Å and Y–Y 3.78 Å.", "Formation energy: −2.339 eV per atom, from hcp Y (space group P6_3/mmc), ferromagnetic bcc Fe (space group Im-3m) and O₂ molecules.", "Magnetism: undecided, since a doubled cell would be over our limit of 80 atoms, and so no order that alternates from cell to cell was tried. The results here are for the lowest order that was found without doubling the cell, which is ferrimagnetic, with a net moment of 5.00 μB per formula unit (μ₀M = 0.249 T). Spins are opposed in all of the Fe1–Fe2 pairs at 3.45 Å and in none of the Fe2–Fe2 pairs at 3.78 Å. The moments within atomic spheres, whose radii are about 0.4 of each atom's shortest bond and so grow with it, are Fe1 −3.49, Fe2 3.28, O 0.09 μB.", "This is the lowest state found from 19 collinear starts. On one structure close to the final one, rougher runs with fewer k-points give the states these energies in meV per Fe, by the share of Fe1–Fe2 pairs that are opposed: this order (all at 3.45 Å), −328; half at 3.45 Å, −139; parallel (1.5 to 3.3 μB on Fe), 0. With each relaxed and with the full k-points, this state lies 244 meV per Fe below parallel spins. In the list, the state at 0 is a metal.", "Parallel spins stay a metal, where this order has a gap. They may have missed a filling of the orbitals that would give them one too, so the difference between the two may not be a coupling of the spins, and isn't counted as one.", "Band gap (rev-vdW-DF2): 0.57 eV, from the top of the valence bands at Γ in the majority spin to the bottom of the conduction bands at Γ in the other. The least direct gap within one spin is 0.67 eV, at Γ."], "on_the_method": {"caveats": ["Parallel spins stay a metal, where this order has a gap. They may have missed a filling of the orbitals that would give them one too, so the difference between the two may not be a coupling of the spins, and isn't counted as one."]}}, "run_times": {"this_calculation": ["The learned potential PET-OMat, first guess at the structure, which DFT may not use (80 atoms): 10 s on 4 vCPUs (Intel Xeon).", "VASP, rev-vdW-DF2 single point, 24 runs (80 atoms): from 20 min to 5.6 h (both of those: 3×3×3 k-mesh, spin-polarised, light settings) on 32 vCPUs, summing to 32 h.", "The learned potential PET-OMat, finite-difference Hessian to precondition DFT's relaxation, 5 runs (80 atoms): 12 to 19 s each on 4 vCPUs (AMD EPYC), summing to 80 s.", "VASP, rev-vdW-DF2 relaxation, 4 runs (80 atoms, 3×3×3 k-mesh, spin-polarised): from 1.9 h (4 steps) to 9.9 h (9 steps) on 32 vCPUs (AMD EPYC), summing to 20 h.", "VASP, rev-vdW-DF2 relaxation, unfinished (80 atoms, 3×3×3 k-mesh, spin-polarised): 10 h on 32 vCPUs (Intel Xeon).", "VASP, rev-vdW-DF2 single point with band energies (80 atoms, 3×3×3 k-mesh, bands at 24 k-points, spin-polarised): 6.3 h on 32 vCPUs (Intel Xeon).", "Together these used 2180 vCPU-hours."]}}